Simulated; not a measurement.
{"formula": "Ti4Ni3Zn2", "space_group": "C2/m", "property": "plasma frequency and Fermi velocity", "method": {"name": "r²SCAN", "program": "The DFT code and BoltzTraP2 26.3.1", "known_error": "In our tests on 28 metals, its plasma frequencies missed the measured ones by 13% in the median and were mostly too high, most of all in the magnets Fe and FeSn, at 1.7 and 2.6 times the measured."}, "notes": ["BoltzTraP2 interpolated the bands from 1320 irreducible k-points. The sums over the Fermi surface are at 300 K, without spin–orbit coupling. The plasma frequency is Drude's, unscreened. All electrons are taken to have one mean free path λ, which isn't calculated. Correlations that make electrons heavier are left out.", "These are the figures of the magnetic order that is given, and can change much with that order.", "The remaining notes are on the crystal's structure and ground state.", "r²SCAN can give a metal moments that are too large, or that the real one lacks, and can choose the wrong order."], "values": {"plasma_frequency_eV": 2.79, "rms_fermi_velocity_1e5_m_per_s": 2.25, "resistivity_times_mean_free_path_1e-16_ohm_m2": 15.7, "lowest_plasma_frequency_eV": 2.42, "highest_plasma_frequency_eV": 3.2, "resistivity_times_mean_free_path_along_best_axis_1e-16_ohm_m2": 12.7, "resistivity_times_mean_free_path_along_worst_axis_1e-16_ohm_m2": 18.9, "spin_polarisation_of_current_percent": 8}, "structure": {"cell": {"a": 8.639, "b": 3.996, "c": 7.76, "beta": 113.16}, "sites": [["Ti", "4i", 0.0349, 0, 0.3445], ["Ti", "4i", 0.3393, 0, 0.1165], ["Ni", "2a", 0, 0, 0], ["Ni", "4i", 0.3459, 0, 0.456], ["Zn", "4i", 0.3082, 0, 0.7584]], "relaxed_in": "r²SCAN", "starting_structure": "a calculated one from the Alexandria database"}, "ground_state": {"method": "r²SCAN", "program": "dft", "energy_above_hull_meV_per_atom": 87, "magnetic_order": "ferromagnetic"}, "notes_on_the_results": {"notes": ["The plasma frequency is 3.20 eV at 9° from a, 2.68 at 9° from the normal to the ab plane and 2.42 along b, with a root mean square of 2.79.", "The resistivity times λ is 12.7 × 10⁻¹⁶ Ω m² at 6° from a, 16.8 at 6° from the normal to the ab plane and 18.9 along b, with a harmonic mean of 15.7.", "The mean plasma frequency is 2.05 eV for the majority spin and 1.89 eV for the minority spin, which add in squares. In these sums the two spins have 0.41 and 0.39 states per eV and atom, with root-mean-square velocities of 2.31 and 2.18 × 10⁵ m/s. With one relaxation time, the current's spin polarisation is 8%, in favour of the majority spin."]}, "run_times": {"this_property": ["r²SCAN single point with band energies, 6 runs (9 atoms, 800 k-points, spin-polarised): from 36 s (bands at 163 k-points) to 81 s (bands at 320 k-points) on 16 vCPUs (Intel Xeon), summing to 5.8 min.", "BoltzTraP2, band interpolation and Boltzmann transport, 3 runs (9 atoms): from 5 s (14 bands, 518 irreducible k-points) to 11 s (14 bands, 1,320 irreducible k-points) on 4 vCPUs (AMD EPYC), summing to 22 s.", "Together these used 94 vCPU-minutes."]}}